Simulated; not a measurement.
{"formula": "NaTiO(PO4)", "space_group": "Pna2_1", "property": "electric field gradients and quadrupole couplings", "method": {"name": "r²SCAN", "program": "dft", "known_error": "In our tests on 74 crystals, 83 quadrupole couplings of various elements lay typically 10% from the measured ones, and within 25% four times in five, though small ones can be far off."}, "notes": ["The gradients are for atoms at rest. Vzz is the tensor's principal value of largest size. A coupling is the size of eQVzz/h, for the isotope's tabulated quadrupole moment Q (Stone, IAEA, INDC(NDS)-0833, 2021). A site's number counts its element's sites in the structure's order.", "The remaining notes are on the crystal's structure and ground state.", "In a wide-gap oxide of Ti, V, Nb, Ta, Mo or W, the gap in r²SCAN is typically 0 to 15% below the measured edge of absorption, by our tests."], "caution": "Some of these results are doubtful; see the notes after them.", "structure": {"cell": {"a": 12.592, "b": 6.273, "c": 10.567}, "sites": [["Na", "4a", 0.1005, 0.2447, 0], ["Na", "4a", 0.1612, 0.7001, 0.2997], ["Ti", "4a", 0.1297, 0.9764, 0.57], ["Ti", "4a", 0.2279, 0.7138, 0.8341], ["P", "4a", 0.0185, 0.1571, 0.3038], ["P", "4a", 0.1836, 0.4722, 0.5678], ["O", "4a", 0.0055, 0.0694, 0.168], ["O", "4a", 0.0268, 0.9726, 0.3979], ["O", "4a", 0.0757, 0.6944, 0.8385], ["O", "4a", 0.1094, 0.2807, 0.5775], ["O", "4a", 0.1168, 0.6654, 0.5294], ["O", "4a", 0.1191, 0.2965, 0.3046], ["O", "4a", 0.2097, 0.9458, 0.7031], ["O", "4a", 0.2297, 0.9437, 0.9653], ["O", "4a", 0.2428, 0.0039, 0.4465], ["O", "4a", 0.2413, 0.5032, 0.6945]], "relaxed_in": "r²SCAN", "starting_structure": "a calculated one from the Materials Cloud three-dimensional crystals database, as copied in the data set Massive Atomic Diversity"}, "values": {"sites": {"Na1": {"Vzz_1e21_V_per_m2": -0.91, "asymmetry": 0.25, "Vzz_axis": "towards a neighbouring O", "isotope": "23Na", "quadrupole_coupling_size_MHz": 2.3, "highest_NQR_line_MHz": 1.16}, "Na2": {"Vzz_1e21_V_per_m2": 1.07, "asymmetry": 0.38, "Vzz_axis": "at 77° to its shortest bond (to O)", "isotope": "23Na", "quadrupole_coupling_size_MHz": 2.69, "highest_NQR_line_MHz": 1.38}, "Ti1": {"Vzz_1e21_V_per_m2": -2.38, "asymmetry": 0.05, "isotope": "49Ti", "quadrupole_coupling_size_MHz": 14.2, "highest_NQR_line_MHz": 3.05}, "Ti2": {"Vzz_1e21_V_per_m2": -5.11, "asymmetry": 0.41, "isotope": "49Ti", "quadrupole_coupling_size_MHz": 30.5, "highest_NQR_line_MHz": 6.43}, "P1": {"Vzz_1e21_V_per_m2": -1.38, "asymmetry": 0.92}, "P2": {"Vzz_1e21_V_per_m2": -0.71, "asymmetry": 0.57}, "O1": {"Vzz_1e21_V_per_m2": 9.02, "asymmetry": 0.22, "isotope": "17O", "quadrupole_coupling_size_MHz": 5.58, "highest_NQR_line_MHz": 1.66}, "O2": {"Vzz_1e21_V_per_m2": 8.42, "asymmetry": 0.19, "isotope": "17O", "quadrupole_coupling_size_MHz": 5.21, "highest_NQR_line_MHz": 1.55}, "O3": {"Vzz_1e21_V_per_m2": 8.79, "asymmetry": 0.18, "isotope": "17O", "quadrupole_coupling_size_MHz": 5.44, "highest_NQR_line_MHz": 1.62}, "O4": {"Vzz_1e21_V_per_m2": 8.88, "asymmetry": 0.33, "isotope": "17O", "quadrupole_coupling_size_MHz": 5.5, "highest_NQR_line_MHz": 1.62}, "O5": {"Vzz_1e21_V_per_m2": 8.59, "asymmetry": 0.26, "isotope": "17O", "quadrupole_coupling_size_MHz": 5.32, "highest_NQR_line_MHz": 1.57}, "O6": {"Vzz_1e21_V_per_m2": 8.91, "asymmetry": 0.39, "isotope": "17O", "quadrupole_coupling_size_MHz": 5.51, "highest_NQR_line_MHz": 1.61}, "O7": {"Vzz_1e21_V_per_m2": -1.24, "asymmetry": 0.89, "isotope": "17O", "quadrupole_coupling_size_MHz": 0.765, "highest_NQR_line_MHz": 0.206}, "O8": {"Vzz_1e21_V_per_m2": 8.51, "asymmetry": 0.43, "isotope": "17O", "quadrupole_coupling_size_MHz": 5.27, "highest_NQR_line_MHz": 1.53}, "O9": {"Vzz_1e21_V_per_m2": 1.03, "asymmetry": 0.98, "isotope": "17O", "quadrupole_coupling_size_MHz": 0.635, "highest_NQR_line_MHz": 0.168}, "O10": {"Vzz_1e21_V_per_m2": 8.75, "asymmetry": 0.3, "isotope": "17O", "quadrupole_coupling_size_MHz": 5.42, "highest_NQR_line_MHz": 1.6}}}, "ground_state": {"method": "r²SCAN", "program": "dft", "energy_above_hull_meV_per_atom": 18, "magnetic_order": "none"}, "notes_on_the_results": {"notes": ["Where the asymmetry is near 1, Vzz's sign and axis say little.", "The remaining notes are on the crystal's structure and ground state.", "The crystal lies 18 meV per atom above another structure of this formula, one from the Materials Project in space group P2_1/c."]}, "run_times": {"this_property": ["r²SCAN single point with electric field gradients (64 atoms, 54 k-points): 97 s on 16 vCPUs (Intel Xeon)."]}}